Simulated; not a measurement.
{"series": "The ions of HfH₄₋ₙ(SH)ₙ, in the gas", "what_changes": "the number of H ligands that SH replaces, n", "about": "These values are gathered from the members' own records, and the series may have further members that aren't given here. A pair of members is compared in the methods that have both. The methods disagree on it if two put it in opposite orders, each by more than any stated margin, and it's otherwise too close to tell if one is within that margin. Signs are counted likewise. A percentage is null where the mean size is within the margin. Agreement between methods doesn't show that they're right.", "quantities": [{"quantity": "the vertical ionisation energy, in eV", "methods_and_checks": ["Single points in PySCF, in a triple-zeta basis with diffuse functions (quadruple zeta for CCSD(T)), on ωB97X-D3(BJ) structures, with a shared spin–orbit shift and, unless the value is vertical, zero-point energy. A member may never have been made. The check that follows covers only the members that are marked as within it. On 24 measured vertical ionisation energies of transition metals' compounds (d⁰ and d¹⁰ halides and oxides, metallocenes and two carbonyls), ωB97M-V is off by a mean of 0.22 eV (2.3%), which passes the limit of 5% that was set beforehand, as do its trends."], "members": [{"member": "HfH4", "ωB97M-V": 11.0, "PBE0-D3(BJ)": 10.69, "r²SCAN-D4": 10.56, "B2GP-PLYP-D3(BJ)": 11.01, "CCSD(T)": 11.13}, {"member": "HfH3(SH)", "ωB97M-V": 10.49, "PBE0-D3(BJ)": 10.18, "r²SCAN-D4": 10.03, "B2GP-PLYP-D3(BJ)": 10.46, "CCSD(T)": 10.53}, {"member": "Hf(SH)4", "ωB97M-V": 9.96, "PBE0-D3(BJ)": 9.49, "r²SCAN-D4": 9.23, "B2GP-PLYP-D3(BJ)": 9.77, "CCSD(T)": 9.95}], "agreement": {"margin": 0.05, "all methods": {"on_each_member's_sign": {"agree": 3, "disagree": 0}, "on_each_pair's_order": {"agree": 3, "disagree": 0}}, "PBE0-D3(BJ) against ωB97M-V": {"on_each_member's_sign": {"agree": 3, "disagree": 0}, "on_each_pair's_order": {"agree": 3, "disagree": 0}, "mean_difference": -0.363, "mean_absolute_difference_as_percent_of_the_mean_size": 3.5, "mean_absolute_difference_in_changes_between_members_as_percent_of_their_mean_size": 15.4}, "r²SCAN-D4 against ωB97M-V": {"on_each_member's_sign": {"agree": 3, "disagree": 0}, "on_each_pair's_order": {"agree": 3, "disagree": 0}, "mean_difference": -0.543, "mean_absolute_difference_as_percent_of_the_mean_size": 5.2, "mean_absolute_difference_in_changes_between_members_as_percent_of_their_mean_size": 27.9}, "B2GP-PLYP-D3(BJ) against ωB97M-V": {"on_each_member's_sign": {"agree": 3, "disagree": 0}, "on_each_pair's_order": {"agree": 3, "disagree": 0}, "mean_difference": -0.07, "mean_absolute_difference_as_percent_of_the_mean_size": 0.7, "mean_absolute_difference_in_changes_between_members_as_percent_of_their_mean_size": 19.2}, "CCSD(T) against ωB97M-V": {"on_each_member's_sign": {"agree": 3, "disagree": 0}, "on_each_pair's_order": {"agree": 3, "disagree": 0}, "mean_difference": 0.0533, "mean_absolute_difference_as_percent_of_the_mean_size": 0.6, "mean_absolute_difference_in_changes_between_members_as_percent_of_their_mean_size": 13.5}}}, {"quantity": "the adiabatic ionisation energy, in eV", "methods_and_checks": ["Single points in PySCF, in a triple-zeta basis with diffuse functions (quadruple zeta for CCSD(T)), on ωB97X-D3(BJ) structures, with a shared spin–orbit shift and, unless the value is vertical, zero-point energy. A member may never have been made. Each ion has the lowest form that any start reached. Other isomers weren't searched for, and may lie lower. The check that follows covers only the members that are marked as within it. On 23 measured adiabatic ionisation energies of transition metals' compounds (small oxides, carbonyls, Cp compounds and three monofluorides), ωB97M-V is off by a mean of 0.22 eV (2.9%), which passes the limit of 5% that was set beforehand, as do its trends."], "members": [{"member": "HfH4", "note": "HfH4⁺ has 1 new H–H contact at a bonding distance (0.77 Å). So this value isn't comparable with an intact ion's.", "ωB97M-V": 8.96, "PBE0-D3(BJ)": 8.85, "r²SCAN-D4": 8.86, "B2GP-PLYP-D3(BJ)": 8.86, "CCSD(T)": 8.93}, {"member": "HfH3(SH)", "note": "HfH3(SH)⁺ has 1 new H–H contact at a bonding distance (0.80 Å). So this value isn't comparable with an intact ion's.", "ωB97M-V": 8.91, "PBE0-D3(BJ)": 8.69, "r²SCAN-D4": 8.67, "B2GP-PLYP-D3(BJ)": 8.82, "CCSD(T)": 8.87}, {"member": "Hf(SH)4", "ωB97M-V": 9.22, "PBE0-D3(BJ)": 9.0, "r²SCAN-D4": 8.96, "B2GP-PLYP-D3(BJ)": 9.13, "CCSD(T)": 9.27}], "agreement": {"margin": 0.05, "all methods": {"on_each_member's_sign": {"agree": 3, "disagree": 0}, "on_each_pair's_order": {"agree": 2, "disagree": 0, "too_close_to_tell": 1}}, "PBE0-D3(BJ) against ωB97M-V": {"on_each_member's_sign": {"agree": 3, "disagree": 0}, "on_each_pair's_order": {"agree": 2, "disagree": 0, "too_close_to_tell": 1}, "mean_difference": -0.183, "mean_absolute_difference_as_percent_of_the_mean_size": 2.0, "mean_absolute_difference_in_changes_between_members_as_percent_of_their_mean_size": 35.5}, "r²SCAN-D4 against ωB97M-V": {"on_each_member's_sign": {"agree": 3, "disagree": 0}, "on_each_pair's_order": {"agree": 2, "disagree": 0, "too_close_to_tell": 1}, "mean_difference": -0.2, "mean_absolute_difference_as_percent_of_the_mean_size": 2.2, "mean_absolute_difference_in_changes_between_members_as_percent_of_their_mean_size": 51.6}, "B2GP-PLYP-D3(BJ) against ωB97M-V": {"on_each_member's_sign": {"agree": 3, "disagree": 0}, "on_each_pair's_order": {"agree": 2, "disagree": 0, "too_close_to_tell": 1}, "mean_difference": -0.0933, "mean_absolute_difference_as_percent_of_the_mean_size": 1.0, "mean_absolute_difference_in_changes_between_members_as_percent_of_their_mean_size": 3.2}, "CCSD(T) against ωB97M-V": {"on_each_member's_sign": {"agree": 3, "disagree": 0}, "on_each_pair's_order": {"agree": 2, "disagree": 0, "too_close_to_tell": 1}, "mean_difference": -0.00667, "mean_absolute_difference_as_percent_of_the_mean_size": 0.4, "mean_absolute_difference_in_changes_between_members_as_percent_of_their_mean_size": 29.0}}}, {"quantity": "the adiabatic electron affinity, in eV", "methods_and_checks": ["Single points in PySCF, in a triple-zeta basis with diffuse functions (quadruple zeta for CCSD(T)), on ωB97X-D3(BJ) structures, with a shared spin–orbit shift and, unless the value is vertical, zero-point energy. A member may never have been made. Each ion has the lowest form that any start reached. Other isomers weren't searched for, and may lie lower. The check that follows covers only the members that are marked as within it. On 36 measured adiabatic electron affinities of transition metals' compounds (mostly oxides and carbonyls, with only two halides), ωB97M-V is off by a mean of 0.20 eV (9.8%), which passes the limit of 12% that was set beforehand, as do its trends."], "members": [{"member": "HfH4", "note": "It's within the check.", "ωB97M-V": 0.5, "PBE0-D3(BJ)": 0.51, "r²SCAN-D4": 0.58, "B2GP-PLYP-D3(BJ)": 0.39, "CCSD(T)": 0.47}, {"member": "HfH3(SH)", "ωB97M-V": 0.76, "PBE0-D3(BJ)": 0.79, "r²SCAN-D4": 0.84, "B2GP-PLYP-D3(BJ)": 0.67, "CCSD(T)": 0.74}, {"member": "Hf(SH)4", "ωB97M-V": 1.24, "PBE0-D3(BJ)": 1.25, "r²SCAN-D4": 1.22, "B2GP-PLYP-D3(BJ)": 1.11, "CCSD(T)": 1.19}], "agreement": {"margin": 0.05, "all methods": {"on_each_member's_sign": {"agree": 3, "disagree": 0}, "on_each_pair's_order": {"agree": 3, "disagree": 0}}, "PBE0-D3(BJ) against ωB97M-V": {"on_each_member's_sign": {"agree": 3, "disagree": 0}, "on_each_pair's_order": {"agree": 3, "disagree": 0}, "mean_difference": 0.0167, "mean_absolute_difference_as_percent_of_the_mean_size": 2.0, "mean_absolute_difference_in_changes_between_members_as_percent_of_their_mean_size": 2.7}, "r²SCAN-D4 against ωB97M-V": {"on_each_member's_sign": {"agree": 3, "disagree": 0}, "on_each_pair's_order": {"agree": 3, "disagree": 0}, "mean_difference": 0.0467, "mean_absolute_difference_as_percent_of_the_mean_size": 7.2, "mean_absolute_difference_in_changes_between_members_as_percent_of_their_mean_size": 13.5}, "B2GP-PLYP-D3(BJ) against ωB97M-V": {"on_each_member's_sign": {"agree": 3, "disagree": 0}, "on_each_pair's_order": {"agree": 3, "disagree": 0}, "mean_difference": -0.11, "mean_absolute_difference_as_percent_of_the_mean_size": 13.2, "mean_absolute_difference_in_changes_between_members_as_percent_of_their_mean_size": 5.4}, "CCSD(T) against ωB97M-V": {"on_each_member's_sign": {"agree": 3, "disagree": 0}, "on_each_pair's_order": {"agree": 3, "disagree": 0}, "mean_difference": -0.0333, "mean_absolute_difference_as_percent_of_the_mean_size": 4.0, "mean_absolute_difference_in_changes_between_members_as_percent_of_their_mean_size": 4.1}}}, {"quantity": "the peak of the total cross section for ionisation by electrons, in Å²", "methods_and_checks": ["The binary-encounter-Bethe (BEB) model, on PySCF's Hartree–Fock orbitals with its threshold moved to DFT's ionisation energy, or on G₀W₀'s levels from ωB97X-D3(BJ). Both have core potentials beyond Ne. On 1 measured peak cross section of a transition metal's compound, BEB on Hartree–Fock's levels is off by 0.30 Å² (2.0%), but that is too few to judge."], "members": [{"member": "HfH4", "BEB on Hartree–Fock's levels": 6.94, "BEB on G₀W₀'s levels": 6.92}, {"member": "HfH3(SH)", "BEB on Hartree–Fock's levels": 9.58, "BEB on G₀W₀'s levels": 10.5}, {"member": "Hf(SH)4", "BEB on Hartree–Fock's levels": 19.3, "BEB on G₀W₀'s levels": 21.5}], "agreement": {"BEB on G₀W₀'s levels against BEB on Hartree–Fock's levels": {"on_each_member's_sign": {"agree": 3, "disagree": 0}, "on_each_pair's_order": {"agree": 3, "disagree": 0}, "mean_difference": 1.03, "mean_absolute_difference_as_percent_of_the_mean_size": 8.8, "mean_absolute_difference_in_changes_between_members_as_percent_of_their_mean_size": 18.0}}}, {"quantity": "the mean static electronic polarisability, in Å³", "methods_and_checks": ["ωB97M-V without its VV10 term, in PySCF, with all electrons in x2c-TZVPPall and diffuse functions. The polarisability is the electronic part alone, from the dipole in small static fields. The check that follows covers only the members that are marked as within it. On 16 measured polarisabilities (of hydrides, halides, three metallocenes and OsO4), ωB97M-V is off by a mean of 0.31 Å³ (3.6%), which passes the limit of 6% that was set beforehand, as do its trends."], "members": [{"member": "HfH4", "ωB97M-V": 7.09}, {"member": "HfH3(SH)", "ωB97M-V": 10.1}, {"member": "Hf(SH)4", "ωB97M-V": 19.1}]}]}